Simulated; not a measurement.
{"formula": "Ce2SiO4Se", "space_group": "Pbcm", "property": "band gap and magnetic moments under pressure", "method": {"name": "r²SCAN+U (U = 1 eV on Ce), from cells of slightly less and more volume with the shape and atoms relaxed, at 0 K", "program": "dft", "known_error": "In our tests of r²SCAN on nine mostly stiff crystals without moments, the gap's dE/d ln V was on average 1.0 eV from the measured one and its dE/dP 7 meV per GPa, though a soft crystal's error per GPa can be many times that, and those tests say nothing of a magnet's slopes."}, "notes": ["The remaining notes are on the crystal's structure and ground state.", "In our tests on UO₂, CeO₂ and CeF₃, the gap in r²SCAN+U was about 1 to 3 eV too narrow (against the measured gaps in Chen and Kaltsoyannis, J. Phys. Chem. C 126, 11426, 2022; Lukens et al., Chemical Science, 2023; and Itoh et al., Journal of Luminescence, 2009).", "r²SCAN+U can choose the wrong magnetic order, or give one to a crystal that really has none."], "caution": "Some of these results are doubtful; see the notes after them.", "structure": {"cell": {"a": 6.251, "b": 7.281, "c": 11.154}, "sites": [["Ce", "4c", 0.106, 0.25, 0], ["Ce", "4d", 0.3741, 0.5357, 0.25], ["Si", "4c", 0.611, 0.25, 0], ["O", "8e", 0.2329, 0.5775, 0.0325], ["O", "8e", 0.4515, 0.2324, 0.6162], ["Se", "4d", 0.0797, 0.8956, 0.25]], "relaxed_in": "r²SCAN+U (U = 1 eV on Ce)", "starting_structure": "a measured one from the Crystallography Open Database"}, "values": {"gap_slope_with_pressure_meV_per_GPa": null, "gap_slope_with_log_volume_eV": null, "least_direct_gap_slope_with_log_volume_eV": null, "log_moment_slope_with_log_volume": 0.06, "hydrostatic_bulk_modulus_GPa": 105}, "ground_state": {"method": "r²SCAN+U", "program": "dft", "energy_above_hull_meV_per_atom": 0, "band_gap_eV": 1.69, "magnetic_order": "ferromagnetic", "kind_of_order_is_decided_in_this_method": false}, "notes_on_the_results": {"notes": ["With 2% less and more volume (steps of 0.02 in ln V), and the shape and atoms relaxed, in the same magnetic order, the pressure changes by +2.23 and −1.99 GPa, which is a bulk modulus of 105 GPa. Each 1% of volume changes a by 0.30%, b by 0.34% and c by 0.36%.", "The r²SCAN+U gap changes by −2 meV when squeezed and by −20 meV when stretched. Those make no single slope. The squeezed side alone gives a dE/d ln V of 0.10 eV and the stretched side −1.02, and neither counts as a result.", "The least direct gap changes by −2 meV when squeezed and by −20 meV when stretched. Those make no single slope. The squeezed side alone gives a dE/d ln V of 0.09 eV and the stretched side −1.01, and neither counts as a result.", "The integral of the spin density's size, which is 0.27 μB per atom, changes by −0.11% when squeezed and by +0.12% when stretched, so d ln m/d ln V is 0.06. The net moment doesn't change.", "The remaining notes are on the crystal's structure and ground state.", "The magnetic order is undecided, since the lowest states are too close to rank with confidence.", "An order of the f orbitals shifts atoms by up to 0.06 Å, which is averaged out in the structure that is given."]}, "run_times": {"this_property": ["r²SCAN+U relaxation in a fixed cell, 7 runs (32 atoms, 72 k-points, spin-polarised): from 5.4 min (1 step) to 48 min (11 steps) on 16 vCPUs (AMD EPYC), summing to 3.0 h.", "r²SCAN+U single point with band energies, 3 runs (32 atoms, 72 k-points, spin-polarised): from 4.9 min (bands at 39 k-points) to 7.6 min (bands at 40 k-points) on 16 vCPUs (AMD EPYC), summing to 20 min.", "Together these used 53 vCPU-hours."]}}